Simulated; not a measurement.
{"series": "Wurtzites, in a cell of 48 formula units, as a film at +1% strain", "what_changes": "the host", "about": "These values are gathered from the members' own records, and the series may have further members that aren't given here. A pair of members is compared in the methods that have both. The methods disagree on it if two put it in opposite orders, each by more than any stated margin, and it's otherwise too close to tell if one is within that margin. Signs are counted likewise. A percentage is null where the mean size is within the margin. Agreement between methods doesn't show that they're right.", "quantities": [{"quantity": "the wurtzite phase's gap, in eV", "methods_and_checks": ["DFT, from structures that the learned potential PET-MAD proposed. Each semilocal functional has its own relaxations, and any other method is a single point on those of r²SCAN+rVV10. A film is a bulk cell, strained from its own composition's stress-free wurtzite phase. The gap counts a defect's level. The nearest checks against measurements follow. The HSE06 gap, against AlScN, AlBN, AlYN and ZnMgO films: 12% off on 13 values (mark 10%); the changes are 39% off; 7 of 8 go the right way. This missed our marks."], "members": [{"member": "AlN", "r²SCAN+rVV10": 4.68, "r²SCAN": 4.69, "PBEsol": 3.91, "LDA": 4.21, "HSE06": 5.41, "G₀W₀@r²SCAN": 6.19}, {"member": "GaN", "r²SCAN+rVV10": 2.26, "r²SCAN": 2.26, "PBEsol": 1.79, "LDA": 2.04, "HSE06": 3.15, "G₀W₀@r²SCAN": 3.46}, {"member": "ZnO", "r²SCAN+rVV10": 1.22, "r²SCAN": 1.27, "PBEsol": 0.73, "LDA": 0.82, "HSE06": 2.57, "G₀W₀@r²SCAN": 3.09}], "agreement": {"margin": 0.03, "all methods": {"on_each_member's_sign": {"agree": 3, "disagree": 0}, "on_each_pair's_order": {"agree": 3, "disagree": 0}}, "r²SCAN against r²SCAN+rVV10": {"on_each_member's_sign": {"agree": 3, "disagree": 0}, "on_each_pair's_order": {"agree": 3, "disagree": 0}, "mean_difference": 0.02, "mean_absolute_difference_as_percent_of_the_mean_size": 0.7, "mean_absolute_difference_in_changes_between_members_as_percent_of_their_mean_size": 1.4}, "PBEsol against r²SCAN+rVV10": {"on_each_member's_sign": {"agree": 3, "disagree": 0}, "on_each_pair's_order": {"agree": 3, "disagree": 0}, "mean_difference": -0.577, "mean_absolute_difference_as_percent_of_the_mean_size": 21.2, "mean_absolute_difference_in_changes_between_members_as_percent_of_their_mean_size": 8.7}, "LDA against r²SCAN+rVV10": {"on_each_member's_sign": {"agree": 3, "disagree": 0}, "on_each_pair's_order": {"agree": 3, "disagree": 0}, "mean_difference": -0.363, "mean_absolute_difference_as_percent_of_the_mean_size": 13.4, "mean_absolute_difference_in_changes_between_members_as_percent_of_their_mean_size": 7.2}, "HSE06 against r²SCAN+rVV10": {"on_each_member's_sign": {"agree": 3, "disagree": 0}, "on_each_pair's_order": {"agree": 3, "disagree": 0}, "mean_difference": 0.99, "mean_absolute_difference_as_percent_of_the_mean_size": 36.4, "mean_absolute_difference_in_changes_between_members_as_percent_of_their_mean_size": 17.9}, "G₀W₀@r²SCAN against r²SCAN+rVV10": {"on_each_member's_sign": {"agree": 3, "disagree": 0}, "on_each_pair's_order": {"agree": 3, "disagree": 0}, "mean_difference": 1.53, "mean_absolute_difference_as_percent_of_the_mean_size": 56.1, "mean_absolute_difference_in_changes_between_members_as_percent_of_their_mean_size": 19.4}}}, {"quantity": "the barrier to uniform reversal by the layered hexagonal structure, in meV per formula unit", "methods_and_checks": ["DFT, from structures that the learned potential PET-MAD proposed. Each semilocal functional has its own relaxations, and any other method is a single point on those of r²SCAN+rVV10. A film is a bulk cell, strained from its own composition's stress-free wurtzite phase. A barrier is its top over the starting state, so it leaves out the larger climb from any lower structure on the way. Barriers have no measured values. The nearest checks against measurements follow, for r²SCAN+rVV10. The steepest slope of a uniform reversal's energy against its polarisation, in stress-free cells, against alloy films' coercive fields: 4.0 times as large on 9 values (mark 50%). This missed our marks. In clamped AlScN it's 6 times. Films switch by nuclei and moving walls. That slope's relative changes, against those of coercive fields: the changes are 39% off; 12 of 14 go the right way. This met our marks."], "members": [{"member": "AlN", "r²SCAN+rVV10": 356.3, "r²SCAN": 363.1, "PBEsol": 321.0, "LDA": 325.9, "HSE06": 353.6, "RPA@r²SCAN": 359.3}, {"member": "GaN", "r²SCAN+rVV10": 534.7, "r²SCAN": 530.5, "PBEsol": 509.9, "LDA": 534.3, "HSE06": 536.4, "RPA@r²SCAN": 544.1}, {"member": "ZnO", "r²SCAN+rVV10": 197.8, "r²SCAN": 199.0, "PBEsol": 198.6, "LDA": 214.3, "HSE06": 235.6, "RPA@r²SCAN": 222.1}], "agreement": {"margin": 2.0, "all methods": {"on_each_member's_sign": {"agree": 3, "disagree": 0}, "on_each_pair's_order": {"agree": 3, "disagree": 0}}, "r²SCAN against r²SCAN+rVV10": {"on_each_member's_sign": {"agree": 3, "disagree": 0}, "on_each_pair's_order": {"agree": 3, "disagree": 0}, "mean_difference": 1.27, "mean_absolute_difference_as_percent_of_the_mean_size": 1.1, "mean_absolute_difference_in_changes_between_members_as_percent_of_their_mean_size": 3.3}, "PBEsol against r²SCAN+rVV10": {"on_each_member's_sign": {"agree": 3, "disagree": 0}, "on_each_pair's_order": {"agree": 3, "disagree": 0}, "mean_difference": -19.8, "mean_absolute_difference_as_percent_of_the_mean_size": 5.6, "mean_absolute_difference_in_changes_between_members_as_percent_of_their_mean_size": 10.7}, "LDA against r²SCAN+rVV10": {"on_each_member's_sign": {"agree": 3, "disagree": 0}, "on_each_pair's_order": {"agree": 3, "disagree": 0}, "mean_difference": -4.77, "mean_absolute_difference_as_percent_of_the_mean_size": 4.3, "mean_absolute_difference_in_changes_between_members_as_percent_of_their_mean_size": 13.9}, "HSE06 against r²SCAN+rVV10": {"on_each_member's_sign": {"agree": 3, "disagree": 0}, "on_each_pair's_order": {"agree": 3, "disagree": 0}, "mean_difference": 12.3, "mean_absolute_difference_as_percent_of_the_mean_size": 3.9, "mean_absolute_difference_in_changes_between_members_as_percent_of_their_mean_size": 12.0}, "RPA@r²SCAN against r²SCAN+rVV10": {"on_each_member's_sign": {"agree": 3, "disagree": 0}, "on_each_pair's_order": {"agree": 3, "disagree": 0}, "mean_difference": 12.2, "mean_absolute_difference_as_percent_of_the_mean_size": 3.4, "mean_absolute_difference_in_changes_between_members_as_percent_of_their_mean_size": 6.3}}}, {"quantity": "the barrier on the lowest free path found, in meV per formula unit", "methods_and_checks": ["DFT, from structures that the learned potential PET-MAD proposed. Each semilocal functional has its own relaxations, and any other method is a single point on those of r²SCAN+rVV10. A film is a bulk cell, strained from its own composition's stress-free wurtzite phase. A barrier is its top over the starting state, so it leaves out the larger climb from any lower structure on the way. On a free path the rows of atoms needn't reverse in step, so its barrier depends on the cell's size. The main method is r²SCAN+rVV10. The other methods have only the saddle that is highest in the main one. Barriers have no measured values. The nearest checks against measurements follow, for r²SCAN+rVV10. The steepest slope of a uniform reversal's energy against its polarisation, in stress-free cells, against alloy films' coercive fields: 4.0 times as large on 9 values (mark 50%). This missed our marks. In clamped AlScN it's 6 times. Films switch by nuclei and moving walls. That slope's relative changes, against those of coercive fields: the changes are 39% off; 12 of 14 go the right way. This met our marks."], "members": [{"member": "AlN", "r²SCAN+rVV10": 91.8, "r²SCAN": 88.4, "PBEsol": 89.2, "LDA": 92.5, "HSE06": 89.1}, {"member": "GaN", "r²SCAN+rVV10": 121.4, "r²SCAN": 115.4, "PBEsol": 113.9, "LDA": 121.6, "HSE06": 113.6}, {"member": "ZnO", "r²SCAN+rVV10": 63.8, "r²SCAN": 58.9, "PBEsol": 56.9, "LDA": 64.1, "HSE06": 56.9}], "agreement": {"margin": 2.0, "all methods": {"on_each_member's_sign": {"agree": 3, "disagree": 0}, "on_each_pair's_order": {"agree": 3, "disagree": 0}}, "r²SCAN against r²SCAN+rVV10": {"on_each_member's_sign": {"agree": 3, "disagree": 0}, "on_each_pair's_order": {"agree": 3, "disagree": 0}, "mean_difference": -4.77, "mean_absolute_difference_as_percent_of_the_mean_size": 5.2, "mean_absolute_difference_in_changes_between_members_as_percent_of_their_mean_size": 4.5}, "PBEsol against r²SCAN+rVV10": {"on_each_member's_sign": {"agree": 3, "disagree": 0}, "on_each_pair's_order": {"agree": 3, "disagree": 0}, "mean_difference": -5.67, "mean_absolute_difference_as_percent_of_the_mean_size": 6.1, "mean_absolute_difference_in_changes_between_members_as_percent_of_their_mean_size": 8.5}, "LDA against r²SCAN+rVV10": {"on_each_member's_sign": {"agree": 3, "disagree": 0}, "on_each_pair's_order": {"agree": 3, "disagree": 0}, "mean_difference": 0.4, "mean_absolute_difference_as_percent_of_the_mean_size": 0.4, "mean_absolute_difference_in_changes_between_members_as_percent_of_their_mean_size": 0.9}, "HSE06 against r²SCAN+rVV10": {"on_each_member's_sign": {"agree": 3, "disagree": 0}, "on_each_pair's_order": {"agree": 3, "disagree": 0}, "mean_difference": -5.8, "mean_absolute_difference_as_percent_of_the_mean_size": 6.3, "mean_absolute_difference_in_changes_between_members_as_percent_of_their_mean_size": 8.9}}}, {"quantity": "the polarisation that reverses by the layered hexagonal structure, in μC/cm²", "methods_and_checks": ["DFT, from structures that the learned potential PET-MAD proposed. Each semilocal functional has its own relaxations, and any other method is a single point on those of r²SCAN+rVV10. A film is a bulk cell, strained from its own composition's stress-free wurtzite phase. The nearest checks against measurements follow, for r²SCAN+rVV10. The polarisation, against the remanent one of AlScN, AlBN, AlYN, AlGdN, GaScN and ZnMgO films: 7% off on 15 values (mark 10%); the changes are 37% off; 6 of 6 go the right way. This met our marks."], "members": [{"member": "AlN", "r²SCAN+rVV10": 130.3, "r²SCAN": 130.0, "PBEsol": 128.9, "LDA": 131.0}, {"member": "GaN", "r²SCAN+rVV10": 130.3, "r²SCAN": 129.8, "PBEsol": 129.9, "LDA": 132.6}, {"member": "ZnO", "r²SCAN+rVV10": 81.1, "r²SCAN": 80.5, "PBEsol": 81.5, "LDA": 83.7}], "agreement": {"margin": 0.3, "all methods": {"on_each_member's_sign": {"agree": 3, "disagree": 0}, "on_each_pair's_order": {"agree": 2, "disagree": 0, "too_close_to_tell": 1}}, "r²SCAN against r²SCAN+rVV10": {"on_each_member's_sign": {"agree": 3, "disagree": 0}, "on_each_pair's_order": {"agree": 2, "disagree": 0, "too_close_to_tell": 1}, "mean_difference": -0.467, "mean_absolute_difference_as_percent_of_the_mean_size": 0.4, "mean_absolute_difference_in_changes_between_members_as_percent_of_their_mean_size": 0.6}, "PBEsol against r²SCAN+rVV10": {"on_each_member's_sign": {"agree": 3, "disagree": 0}, "on_each_pair's_order": {"agree": 2, "disagree": 0, "too_close_to_tell": 1}, "mean_difference": -0.467, "mean_absolute_difference_as_percent_of_the_mean_size": 0.6, "mean_absolute_difference_in_changes_between_members_as_percent_of_their_mean_size": 3.7}, "LDA against r²SCAN+rVV10": {"on_each_member's_sign": {"agree": 3, "disagree": 0}, "on_each_pair's_order": {"agree": 2, "disagree": 0, "too_close_to_tell": 1}, "mean_difference": 1.87, "mean_absolute_difference_as_percent_of_the_mean_size": 1.6, "mean_absolute_difference_in_changes_between_members_as_percent_of_their_mean_size": 3.9}}}]}